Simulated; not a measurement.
{"material": "amorphous In₆₅Sn₃₅ oxide", "nominal_atomic_percent": {"In": 24.3, "O": 62.62, "Sn": 13.08}, "how_its_cells_were_made": "The learned potential PET-MAD-S 1.6 cooled 6 melts of about 99 atoms (starting temperature 3600 to 4200 K) at 80 to 92 K/ps, with its pressure corrected to DFT's, to 45% of their starting temperature, and then to 300 K in a few ps. VASP, in r²SCAN+rVV10 without spin, then relaxed each glass's atoms and volume at 0 K. Springs kept the hot anions from pairing. So fast a quench leaves more disorder than a real glass has, and the composition may really crystallise or unmix.", "cell": "Number 5 of 6. One cell's values scatter about the glass's.", "atoms_in_the_cell": {"In": 24, "O": 62, "Sn": 13}, "structure": {"method": "A learned potential's quench, last relaxed in r²SCAN+rVV10 by our DFT code.", "cubic_cell_side_angstrom": 10.92, "positions_angstrom": {"In": [[5.31, 6.56, 1.79], [1.26, 1.25, 6.48], [5.13, 8.2, 9.26], [2.27, 1.48, 1.45], [2.26, 10.58, 9.29], [4.35, 2.52, 7.75], [1.57, 4.94, 6.81], [1.39, 2.89, 9.48], [2.22, 6.71, 3.83], [0.64, 3.83, 3.93], [1.09, 7.51, 9.54], [5.58, 3.36, 2.12], [9.16, 2.7, 7.57], [2.71, 8.72, 1.08], [7.11, 8.4, 6.48], [6.52, 0.14, 8.26], [10.18, 7.23, 5.16], [9.6, 3.28, 1.41], [2.52, 8.2, 6.8], [8.35, 8.37, 10.13], [6.52, 5.52, 7.88], [6.83, 2.77, 10.11], [10.33, 10.71, 0.07], [10.07, 0.89, 3.29]], "O": [[6.51, 9.77, 10.13], [3.05, 8.67, 8.84], [9.27, 8.3, 6.63], [5.59, 9.36, 7.53], [8.39, 2.26, 5.73], [2.23, 5.98, 10.45], [5.62, 1.36, 6.56], [5.94, 9.78, 2.04], [8.27, 10.85, 3.7], [2.8, 3.46, 0.13], [1.09, 9.26, 10.68], [3.13, 6.16, 5.79], [6.38, 2.41, 3.99], [7.93, 1.61, 8.84], [10.49, 1.12, 7.69], [5.42, 5.04, 3.39], [2.37, 4.79, 2.99], [3.94, 2.1, 2.63], [7.96, 10.54, 6.63], [6.37, 1.79, 0.98], [5.21, 4.83, 0.6], [0.84, 2.89, 2.04], [1.1, 8.28, 4.78], [4.25, 7.34, 3.43], [3.4, 9.36, 5.38], [9.63, 2.93, 3.64], [9.99, 6.89, 10.02], [2.57, 1.41, 8.14], [0.57, 5.67, 4.98], [5.19, 1.19, 9.53], [7.32, 7.22, 1.68], [3.93, 3.45, 5.7], [2.84, 4.06, 8.33], [5.84, 6.78, 6.28], [8.65, 5.67, 4.62], [9.55, 9.81, 9.17], [2.53, 0.98, 4.84], [8.42, 4.68, 8.0], [5.52, 3.84, 8.91], [7.2, 7.38, 8.76], [10.91, 10.89, 5.15], [7.75, 4.28, 2.45], [3.45, 10.8, 0.33], [4.66, 6.26, 8.73], [8.39, 4.05, 10.72], [1.08, 1.08, 10.49], [0.96, 3.18, 5.85], [9.34, 7.93, 3.33], [1.63, 7.1, 1.84], [5.39, 0.12, 4.38], [9.45, 1.23, 1.26], [3.18, 9.78, 2.81], [4.46, 7.85, 0.37], [10.88, 3.92, 8.23], [6.72, 8.64, 4.35], [10.41, 5.24, 2.13], [6.5, 4.3, 6.01], [0.14, 4.16, 10.78], [8.91, 9.37, 0.95], [1.08, 6.85, 7.59], [1.12, 9.88, 7.44], [0.9, 0.02, 2.5]], "Sn": [[9.68, 5.01, 9.52], [10.0, 10.13, 7.21], [1.74, 10.11, 4.2], [7.83, 3.81, 4.52], [3.9, 4.88, 9.94], [7.82, 9.15, 2.64], [4.34, 1.82, 4.59], [8.7, 6.11, 2.63], [5.46, 0.07, 0.43], [1.46, 5.04, 1.2], [4.89, 5.33, 5.26], [7.13, 0.78, 5.16], [4.81, 9.21, 3.88]]}}, "density": {"method": "The volume that VASP's r²SCAN+rVV10 gave after the learned potential's quench.", "known_error": "It was 4% from the measured density (root mean square) in 45 oxide glasses and dense films.", "g_per_cm3": 6.75}, "thermal_conductivity": {"method": "Calculated by the harmonic theory of Allen and Feldman, in r²SCAN+rVV10 without spin, by our plane-wave PAW DFT code. That relaxed the cell's atoms again at its volume, to 0.003 eV/Å, and found its force constants by perturbation theory, at 500 eV and Γ. They were interpolated to 4×4×4 wavevectors, with the long-ranged forces of the Born charges. A mode's diffusivity sums its couplings to the others by the heat flux, and we gave that sum's delta function a Gaussian's standard deviation of 1 meV, which is four spacings of the lower half of the modes. The modes have Bose–Einstein statistics, and the structure is frozen at every temperature. Anharmonicity, the long free paths of sound waves, any electrons' heat and a film's interfaces are left out.", "known_error": "It usually reads low, and it failed its check on films. For about 55 bulk oxide glasses at room temperature, it gave a median 0.8 of the measured value, and 0.65 to 1.1 for eight in ten. About a quarter of those were measured as diffusivities, which we multiplied by our own heat capacities. For 19 oxide and nitride films the median was 0.8 too, but that range was 0.5 to 1.6, and it predicted the changes between one laboratory's films no better than assuming none. In–Zn and In–Ga–Zn oxides read 0.45 to 0.75, and no oxide of Hf or Zr could be checked. Other temperatures are nearly unchecked, and the cold values can be much lower still, as Si₃N₄'s was at 100 K.", "at_300_k_w_per_m_k": 0.782, "along_x_y_and_z_at_300_k_w_per_m_k": [0.713, 0.849, 0.784], "by_temperature_w_per_m_k": {"100 K": 0.43, "150 K": 0.569, "200 K": 0.667, "250 K": 0.735, "300 K": 0.782, "400 K": 0.84, "500 K": 0.871, "600 K": 0.889}}, "dielectric_response": {"method": "Perturbation theory in r²SCAN+rVV10 by our DFT code, on a shifted 2×2×2 mesh, with the ions' part from the harmonic modes at Γ. One soft mode can dominate that part in a cell.", "known_error": "These weren't themselves checked against measurements. In 356 oxide cells both constants were a median 2% above those of a method in VASP, whose static constant erred by about 25% against measured oxides. That one was 1.6 to 1.8 times too high for five of nine films with much La or Zr, and only 0.4 to 0.6 of the four highest measured constants, those of Nb₂O₅, SrTa₂O₆, LaLuO₃ and a bismuth borate.", "electronic_dielectric_constant": 4.4, "static_dielectric_constant": 15.4, "mean_born_charges_e": {"In": 3.29, "O": -2.12, "Sn": 4.04}}, "run_times": ["r²SCAN+rVV10 relaxation, perturbation theory with a field and Allen–Feldman sums in our DFT code (99 atoms): 730 s on 16 vCPUs (AMD EPYC)."]}